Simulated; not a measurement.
{"formula": "La3MgIr", "space_group": "P-1", "property": "plasma frequency and Fermi velocity", "method": {"name": "r²SCAN", "program": "The DFT code and BoltzTraP2 26.3.1", "known_error": "In our tests on 28 metals, its plasma frequencies missed the measured ones by 13% in the median and were mostly too high, most of all in the magnets Fe and FeSn, at 1.7 and 2.6 times the measured."}, "notes": ["BoltzTraP2 interpolated the bands from 2718 irreducible k-points. The sums over the Fermi surface are at 300 K, without spin–orbit coupling. The plasma frequency is Drude's, unscreened. All electrons are taken to have one mean free path λ, which isn't calculated. Correlations that make electrons heavier are left out."], "values": {"plasma_frequency_eV": 2.4, "rms_fermi_velocity_1e5_m_per_s": 2.85, "resistivity_times_mean_free_path_1e-16_ohm_m2": 26.2, "lowest_plasma_frequency_eV": 2.05, "highest_plasma_frequency_eV": 2.67, "resistivity_times_mean_free_path_along_best_axis_1e-16_ohm_m2": 21.9, "resistivity_times_mean_free_path_along_worst_axis_1e-16_ohm_m2": 34.7}, "structure": {"cell": {"a": 6.065, "b": 6.963, "c": 8.888, "alpha": 100.79, "beta": 104.04, "gamma": 114.58}, "sites": [["La", "2i", 0.0705, 0.1755, 0.3145], ["La", "2i", 0.2798, 0.8202, 0.0917], ["La", "2i", 0.3564, 0.456, 0.764], ["Mg", "2i", 0.3194, 0.7586, 0.4771], ["Ir", "2i", 0.2403, 0.1729, 0.9792]], "relaxed_in": "r²SCAN", "starting_structure": "a calculated one from the Open Quantum Materials Database"}, "ground_state": {"method": "r²SCAN", "program": "dft", "energy_above_hull_meV_per_atom": 55, "magnetic_order": "none"}, "notes_on_the_results": {"notes": ["The plasma frequency is 2.67 eV at 21° from the normal to the bc plane, 2.45 at 15° from [01−1] and 2.05 at 10° from [1−1−1], with a root mean square of 2.40. On their own k-mesh, these sums have 0.85 states per eV and atom at the Fermi level.", "The resistivity times λ is 21.9 × 10⁻¹⁶ Ω m² at 22° from the normal to the bc plane, 25.1 at 19° from [01−1] and 34.7 at 8° from [1−1−1], with a harmonic mean of 26.2."]}, "run_times": {"this_property": ["r²SCAN single point with band energies, 8 runs (10 atoms, 168 k-points): from 27 s (bands at 141 k-points) to 68 s (bands at 946 k-points) on 16 vCPUs (AMD EPYC), summing to 6.0 min.", "BoltzTraP2, band interpolation and Boltzmann transport, 4 runs (10 atoms, 7 bands): from 3 s (386 irreducible k-points) to 33 s (2,718 irreducible k-points) on 4 vCPUs, summing to 48 s.", "Together these used 99 vCPU-minutes."]}}